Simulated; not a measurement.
{"formula": "CuGaS2", "space_group": "I-42d", "property": "quasiparticle band gap", "method": {"name": "G₀W₀ from r²SCAN with the DFT code's correction for the incomplete basis, without phonons or spin–orbit coupling, but for the values that name the coupling", "program": "The DFT code, with the basis correction from", "known_error": "In our tests on 40 compounds of Cu, G₀W₀ from r²SCAN with the basis correction and the self-energy's diagonal alone missed 26 measured band gaps by 0.3 eV on average (by 14% in the median) and by 0.8 at worst, and was too wide in 6 and too narrow in 20. It lay from 0.19 eV below to 0.78 eV above the 14 measured optical gaps, which excitons can lower, and differed from them by 7% in the median. Spin–orbit coupling was included in those tests."}, "notes": ["For the gap with spin–orbit coupling, each band edge is moved as the coupling moves it in r²SCAN.", "Excitons absorb light below this gap: by some tens of meV in a covalent semiconductor, by up to several tenths of an eV in an oxide, and by 1 to 4 eV where molecular ions or separate groups, such as NO₂⁻ or VO₄³⁻, hold them."], "structure": {"cell": {"a": 5.319, "c": 10.513}, "sites": [["Cu", "4a", 0, 0, 0], ["Ga", "4b", 0, 0, 0.5], ["S", "8d", 0.2501, 0.25, 0.125]], "relaxed_in": "r²SCAN", "starting_structure": "a measured one from the Crystallography Open Database"}, "values": {"band_gap_eV": 2.16, "gap_type": "direct", "valence_top_at": "Γ", "conduction_bottom_at": "Γ", "least_direct_gap_eV": 2.16, "numerical_error_eV": 0.25, "quasiparticle_weight_at_valence_top": 0.72, "quasiparticle_weight_at_conduction_bottom": 0.79, "gap_between_the_same_states_in_r²SCAN_eV": 1.25, "gap_between_the_same_states_with_bare_exchange_eV": 10.7, "band_gap_with_spin_orbit_eV": 2.15, "least_direct_gap_with_spin_orbit_eV": 2.15}, "measured": ["The measured band gap is 2.53 eV, with an exciton binding energy of 29 meV added, extrapolated to 0 K, by photoluminescence, on a single crystal, taken here to be of the form with space group I-42d (Levcenco et al., Physica B Condensed Matter, 2010).", "A measured gap includes the effects of vibrations and of spin–orbit coupling, which usually narrow it, and an optical one is lower again by the exciton's binding. Where the gap is indirect, a value that isn't said to be direct or indirect may be the lowest direct gap.", "Measured: band gap 2.43 eV.", "Measured: band gap 2.38 eV (chalcopyrite, 298 K).", "Measured: band gap 2.43 eV (chalcopyrite, 300 K).", "Measured: band gap 2.5 eV (chalcopyrite).", "Measured: band gap 2.43 eV (chalcopyrite, direct).", "Measured: band gap 2.4 eV."], "ground_state": {"method": "r²SCAN", "program": "dft", "energy_above_hull_meV_per_atom": 0, "band_gap_eV": 1.25, "magnetic_order": "none"}, "notes_on_the_results": {"notes": ["On 75 k-points, with the screening and the empty bands cut off at 100 eV, G₀W₀'s gap is an unconverged 1.70 eV between the final edge states. Extrapolating the mesh, from 32 and 75 points, changes that by +0.02 eV. The DFT code's own correction for the incomplete basis, taken from two further runs on that finer mesh, one without it and one with it and with the program's own choice of bands and screening cutoff, changes it by +0.43 eV. The numerical error is about ±0.25 eV, mostly from the basis. The basis's share of that error isn't measured for this crystal, but is taken as 40% of the correction, and at least 0.25 eV.", "The compact d levels of Cu converge very slowly with the basis in GW, so where they form a band edge, the gap rests on the DFT code's correction for that basis, and may be off by a few tenths of an eV.", "Spin–orbit coupling changes r²SCAN's gap by under 0.02 eV.", "As is usual, this G₀W₀ takes only the self-energy's diagonal, and linearises the quasiparticle equation. The weights Z are from the runs without the basis correction.", "The DFT code gives the quasiparticle levels and their correction for the basis, and our own scripts extrapolate them in k-points and interpolate them onto a denser mesh of k-points."]}, "run_times": {"this_property": ["G₀W₀@r²SCAN quasiparticle energies with their ground state, 2 runs (8 atoms, 382 bands, 100 eV screening cutoff): 93 s (32 k-points) and 4.7 min (75 k-points) on 4 vCPUs (AMD EPYC).", "r²SCAN single point with band energies, 2 runs (8 atoms, 75 k-points): 4 s (bands at 1 k-point) and 10 s (bands at 16 k-points) on 4 vCPUs (Intel Xeon).", "G₀W₀@r²SCAN quasiparticle energies without the basis correction, with their ground state (8 atoms, 75 k-points, 382 bands, 100 eV screening cutoff): 39 s on 4 vCPUs (Intel Xeon).", "G₀W₀@r²SCAN quasiparticle energies with the basis correction, with their ground state (8 atoms, 75 k-points, 247 bands, 100 eV screening cutoff): 54 s on 4 vCPUs (Intel Xeon).", "r²SCAN+SOC single point with band energies (8 atoms, 75 k-points, with a search for the band edges): 45 s on 16 vCPUs (Intel Xeon).", "Together these used 44 vCPU-minutes."]}}